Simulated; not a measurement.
{"formula": "VP3O9", "space_group": "Cc", "property": "band gap and magnetic moments under pressure", "method": {"name": "r²SCAN+U (U = 1 eV on V), from cells of slightly less and more volume with the shape and atoms relaxed, at 0 K", "program": "dft", "known_error": "In our tests of r²SCAN on nine mostly stiff crystals without moments, the gap's dE/d ln V was on average 1.0 eV from the measured one and its dE/dP 7 meV per GPa, though a soft crystal's error per GPa can be many times that, and those tests say nothing of a magnet's slopes."}, "notes": ["The remaining notes are on the crystal's structure and ground state.", "A crystal with this formula and space group has been made, but this one began from another, predicted structure, and needn't have the same arrangement of atoms.", "In our tests on oxides, the gap in r²SCAN with a U missed measured ones by 0.5 eV on average, and was about as often too wide as too narrow.", "r²SCAN+U can choose the wrong magnetic order, or give one to a crystal that really has none."], "caution": "Some of these results are doubtful; see the notes after them.", "structure": {"cell": {"a": 13.231, "b": 6.462, "c": 9.469, "beta": 126.93}, "sites": [["V", "4a", 0, 0.238, 0], ["P", "4a", 0.1379, 0.102, 0.824], ["P", "4a", 0.2428, 0.4446, 0.7348], ["P", "4a", 0.3607, 0.0849, 0.6757], ["O", "4a", 0.0298, 0.1172, 0.8333], ["O", "4a", 0.1221, 0.0411, 0.1887], ["O", "4a", 0.1528, 0.4101, 0.0911], ["O", "4a", 0.1664, 0.3259, 0.7893], ["O", "4a", 0.2665, 0.0565, 0.0107], ["O", "4a", 0.2736, 0.2766, 0.6431], ["O", "4a", 0.3594, 0.4699, 0.399], ["O", "4a", 0.3957, 0.029, 0.3367], ["O", "4a", 0.4645, 0.1536, 0.6678]], "relaxed_in": "r²SCAN+U (U = 1 eV on V)", "starting_structure": "a calculated one from the Open Quantum Materials Database"}, "values": {"gap_slope_with_pressure_meV_per_GPa": 0.8, "gap_slope_with_log_volume_eV": -0.04, "least_direct_gap_slope_with_log_volume_eV": -0.01, "log_moment_slope_with_log_volume": -0.05, "hydrostatic_bulk_modulus_GPa": 56.4}, "ground_state": {"method": "r²SCAN+U", "program": "dft", "energy_above_hull_meV_per_atom": 7, "band_gap_eV": 1.71, "magnetic_order": "ferromagnetic", "kind_of_order_is_decided_in_this_method": false}, "notes_on_the_results": {"notes": ["With 2% less and more volume (steps of 0.02 in ln V), and the shape and atoms relaxed, in the same magnetic order, the pressure changes by +1.16 and −1.09 GPa, which is a bulk modulus of 56.4 GPa. Each 1% of volume changes a by 0.33%, b by 0.21% and c by 0.34%, and the angles too.", "The r²SCAN+U gap changes by +3 meV when squeezed and by +1 meV when stretched, so dE/d ln V is −0.04 eV and dE/dP is 0.8 meV per GPa. The two sides differ, so that slope is rough.", "The least direct gap changes by +2 meV when squeezed and by +1 meV when stretched, so its dE/d ln V is −0.01 eV and its dE/dP is 0.2 meV per GPa. The two sides differ, so that slope is rough.", "The integral of the spin density's size, which is 0.16 μB per atom, changes by +0.09% when squeezed and by −0.10% when stretched, so d ln m/d ln V is −0.05. The net moment doesn't change.", "A slope of under 1 eV in the volume is within the method's error, so even its sign is unsure.", "The remaining notes are on the crystal's structure and ground state.", "The crystal lies 7 meV per atom above another structure of this formula, a measured one (COD 1530419) in space group Cc too but with its atoms arranged differently.", "The magnetic order is undecided, since the lowest states are too close to rank with confidence.", "The gap depends on the order: in r²SCAN+U and on the same k-points, another state, with opposed spins and no net moment, has a gap that is 0.08 eV wider."]}, "run_times": {"this_property": ["r²SCAN+U relaxation in a fixed cell, 7 runs (26 atoms, 120 k-points, spin-polarised): from 85 s (4 steps) to 2.6 min (7 steps) on 16 vCPUs (AMD EPYC), summing to 14 min.", "r²SCAN+U single point with band energies, 3 runs (26 atoms, 120 k-points, spin-polarised): from 41 s to 56 s (both of those: bands at 50 k-points) on 16 vCPUs (AMD EPYC), summing to 2.5 min.", "Together these used 4.4 vCPU-hours."]}}